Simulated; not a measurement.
{"step": "Si• + H₂O → Si–OH + H", "site": "a dangling bond on Si, backed by three O", "place": "2.6 Å into the amorphous SiO₂ from interface 1, Si(001) under SiO₂", "stack": "SiO₂ on Si(001) (model 2)", "series": ["a molecule that passivates one dangling bond and frees an H atom (at H141, a dangling bond on Si, backed by three O) in a stack of SiO₂ on Si(001) (model 2), by the molecule", "the step X• + H₂O → X–OH + H (X is the site's own atom), at the dangling bonds in a stack of SiO₂ on Si(001) (model 2)"], "model": "The clean cell has 257 atoms and is 12.2 × 12.2 Å in the plane. It repeats 18 Å of Si and 12 Å of amorphous SiO₂, with no vacuum. In the plane the Si has r²SCAN's lattice constant (a = 5.444 Å). The film is one small, fully bonded network of about 2.2 g/cm³, which stands in for the glass. The channel's atoms with one, two and three bonds to O number 5, 4 and 3 at interface 1, and 3, 4 and 5 at interface 2. The cell is one of 48 networks that were annealed by switching bonds under a model of springs, with six H atoms on chosen sorts of site. The learned potential PET-MAD relaxed the lowest, and r²SCAN chose among eight for a low energy, a clean gap, a small field in the channel and a usual density. The cell was aged until 47 anneals and pushes with PET-MAD proposed nothing that r²SCAN put 0.01 eV lower. r²SCAN then relaxed its atoms and its period. A real interface has many local structures, and this is only one.", "method": "Plane-wave PAW DFT in our DFT code, with waves that fade out about a cutoff of 510 eV and end at 561, the one k-point (¼, ¼, ¼) and 0.01 eV of Gaussian smearing. A model of springs sketched routes for this step, with its possible partners and the sides from which they meet. A learned potential followed those, and proposed 4 routes. The meta-GGA r²SCAN took a single point at each one's top, and relaxed the ends of each, with all atoms free in a fixed lattice. It ran a climbing-image nudged elastic band of five inner images on 2 of them, and the one with about the lowest top is given, with a preference for the named bonds and for low ends. The screened hybrid HSE06 then relaxed that route's ends and band again. The values in the double range-separated hybrid HISS and the long-range corrected hybrid LC-ωPBE are single points on HSE06's structures. The values in r²SCAN+rVV10 and the GGA RPBE are single points on r²SCAN's structures. The periodic images of each stage's fitted dipole are removed by this study's own model of layered dielectrics. Every functional's start, top and end were solved with a search for lower electronic states. This is one step at one site of one model, and another mechanism can be lower. The energies have no vibrations, tunnelling or temperature.", "known_errors": "Against 10 measured activation energies of H₂'s reaction with dangling bonds and of the H's loss, with zero-point terms, HSE06 was 0.35 eV off on average (16% of their size). That missed our marks, but beat predicting no change between like cases. The others' mean misses were: HISS 0.36 eV (17%), r²SCAN 0.39 eV (18%). At the Si and Ge of a channel, its barriers counted from H₂ in the gas were on average 0.33 eV too low (21%), and its energies to free an H atom 0.48 eV too high (18%). Some of the measured barriers count from H₂ dissolved in the oxide, which could move that first error by 0.1 eV (6%) either way. Those are all in Si, SiGe, SiC or SiO₂, and no other material's, passivant's or step's energy was checked. In 162 cases drawn at random, a wider search from another seed found a top over 0.1 eV lower in r²SCAN for 11, by up to 1.05 eV (65% of its barrier). In 124 cases, VASP's r²SCAN barrier on the same structures differed by 0.01 eV on average (0.9%). A site alone was relaxed once from the clean stack's structure, with no search for lower forms. ", "notes": ["In HSE06 and r²SCAN the step between the relaxed ends differs from its name, as Si140–O258 is bonded at both ends.", "In r²SCAN another route's end, with the products placed otherwise, lies 0.13 eV under this one's, so the barrier from there is that much higher.", "In HSE06, HISS, LC-ωPBE, r²SCAN, r²SCAN+rVV10 and RPBE the start has an electron in the stack's own bands, or on atoms further from the site. Its energy then may depend on this thin cell, so no barrier or reaction energy uses it.", "In RPBE the top has an electron in the stack's own bands, or on atoms further from the site. Its energy then may depend on this thin cell, so no barrier or reaction energy uses it."], "conventions": "The reaction energy is the end's less the start's. Each is this route's own local minimum, with the reactants or the products side by side, and their lowest form can lie well under it. Atoms keep their numbers in the clean stack, but for added ones and the site's own H, which follow those, and z runs across the layers. Each near atom is given in one periodic image, so a bond may cross the cell's edge. An IAO charge is an atom's charge in our DFT code's intrinsic atomic orbitals.", "bonds_in_HSE06": {"broken": ["O258–H260"]}, "reverse_barrier_eV": {"HSE06": 0.97, "HISS": 1.22, "LC-ωPBE": 1.26, "r²SCAN": 0.84, "r²SCAN+rVV10": 0.83}, "eV over the neutral dangling bond alone and H₂O in the gas": {"top": {"HSE06": 0.54, "HISS": 0.59, "LC-ωPBE": 0.71, "r²SCAN": 0.16, "r²SCAN+rVV10": -0.05}, "end": {"HSE06": -0.43, "HISS": -0.63, "LC-ωPBE": -0.55, "r²SCAN": -0.68, "r²SCAN+rVV10": -0.87, "RPBE": 0.28}}, "paths": {"HSE06": {"distance_along_it_angstrom": [0.0, 0.74, 1.38, 1.96, 2.51, 3.0, 3.59], "uncorrected_energy_eV": [0.0, 0.16, 1.29, 0.56, 0.4, 0.34, 0.32], "lengths_angstrom": {"O258–H260": [1.01, 0.97, 1.24, 1.93, 2.29, 2.53, 2.82]}}, "r²SCAN": {"distance_along_it_angstrom": [0.0, 0.56, 1.06, 1.55, 2.2, 2.8, 3.54], "uncorrected_energy_eV": [0.0, 0.07, 0.23, 1.12, 0.43, 0.31, 0.28], "lengths_angstrom": {"O258–H260": [1.02, 0.99, 0.97, 1.26, 2.02, 2.38, 2.73]}}}, "hydrogen's_vibrations_in_r²SCAN": {"moving_atoms_with_all_others_held": ["H260"], "harmonic_modes_per_cm": {"start": [907, 1322, 2590], "top": ["1618i", 508, 781], "end": [239, 294, 555]}, "zero_point_energy_to_add_eV": {"barrier": {"H": -0.219, "D": -0.155}, "reverse_barrier": {"H": 0.012, "D": 0.009}, "reaction_energy": {"H": -0.231, "D": -0.164}}}, "rates": {"about": "Estimates as (kT/h) exp(−barrier/kT), with any zero-point term above, and with no entropy or tunnelling. They are for atoms that already lie as at that end, so the supply of a reactant isn't in them. A barrier under 0.15 eV has none, nor has a path with no top between its ends, or an end that is held or that lies over a dip. The isotope ratio is from the harmonic partition functions of the modes above. An error of 0.1 eV is a factor of 18 at 125 °C, and of 6 at 400 °C.", "reverse at 125 °C": {"log10_per_second": {"HSE06": 0.5, "HISS": -2.7, "LC-ωPBE": -3.2, "r²SCAN": 2.1, "r²SCAN+rVV10": 2.3}, "spread_in_decades": 5.5, "rate_over_that_with_D_for_every_moving_H": 1.3}, "reverse at 400 °C": {"log10_per_second": {"HSE06": 5.8, "HISS": 3.9, "LC-ωPBE": 3.6, "r²SCAN": 6.8, "r²SCAN+rVV10": 6.8}, "spread_in_decades": 3.2, "rate_over_that_with_D_for_every_moving_H": 1.4}}, "electrons_in_HSE06": {"gap of Si, eV": 1.13, "start": {"iao_charges": {"O258": -0.67, "H259": 0.43, "H260": 0.41, "Si140": 1.84}, "hirshfeld_spins": {"Si18": 0.01, "Si16": 0.01, "Si35": 0.01, "Si40": 0.01}}, "top": {"iao_charges": {"O258": -0.71, "H259": 0.42, "H260": 0.12, "Si140": 1.83}, "hirshfeld_spins": {"H260": 0.28, "O258": 0.14, "Si176": 0.06}, "localised orbitals over the valence edge of Si": [{"eV": 1.48, "spin": "up", "filling": 0.79, "largest_shares": {"H260": 0.45, "O258": 0.14}}]}, "end": {"iao_charges": {"O258": -0.84, "H259": 0.4, "H260": 0.01, "Si140": 1.83}, "hirshfeld_spins": {"H260": 0.77}, "localised orbitals over the valence edge of Si": [{"eV": -2.46, "spin": "up", "filling": 1.0, "largest_shares": {"H260": 0.37}}]}}, "ends_in_HSE06": {"start": [{"atom": "O258", "bonds_angstrom": {"H259": 0.99, "H260": 1.012, "Si140": 1.733}, "bond_angles_degrees": [106.1, 126.6, 127.2]}, {"atom": "H259", "bonds_angstrom": {"O258": 0.99}}, {"atom": "H260", "bonds_angstrom": {"O258": 1.012}}, {"atom": "Si140", "bonds_angstrom": {"O244": 1.577, "O224": 1.582, "O200": 1.587, "O258": 1.733}, "bond_angles_degrees": [104.5, 104.6, 105.2, 111.2, 114.3, 115.7]}], "end": [{"atom": "O258", "bonds_angstrom": {"H259": 0.96, "Si140": 1.608}, "bond_angles_degrees": [121.3]}, {"atom": "H259", "bonds_angstrom": {"O258": 0.96}}, {"atom": "H260", "bonds_angstrom": {}}, {"atom": "Si140", "bonds_angstrom": {"O244": 1.605, "O224": 1.605, "O258": 1.608, "O200": 1.619}, "bond_angles_degrees": [107.6, 108.6, 108.7, 109.8, 111.0, 111.2]}]}, "near_atoms_in_HSE06_angstrom": {"start": {"H260": [-0.93, -0.22, 0.2], "O258": [-0.75, -0.94, -0.49], "H259": [-0.7, -1.79, 0.01], "Si140": [-0.54, -0.71, -2.19], "O204": [-1.25, 0.67, 1.48], "Si176": [0.17, 0.77, 2.35], "O194": [0.98, -0.62, 2.13], "O230": [0.89, 2.05, 1.71], "O224": [-0.78, 0.84, -2.41], "O200": [0.96, -1.11, -2.49], "O210": [-2.17, 2.33, -0.39], "O250": [-0.49, -2.63, 1.56], "Si167": [-2.59, 1.53, 0.94], "Si130": [1.06, -2.24, 1.95], "O189": [1.65, 1.74, -2.15], "O240": [2.04, -2.58, 0.71], "Si161": [0.23, 2.06, -2.84], "O244": [-1.64, -1.63, -2.85], "O192": [-3.69, 0.42, 0.64], "O245": [-2.95, -1.94, 1.46], "O201": [3.66, 0.17, -1.34], "Si154": [3.24, 1.62, -1.91], "Si158": [-1.96, -2.94, 2.23], "Si157": [1.83, -1.69, -3.77], "O235": [3.62, 2.69, -0.79], "Si146": [-2.68, -1.72, -4.13]}, "top, those over 0.1 Å from the start": {"H260": [0.0, 0.0, 0.0], "O258": [-0.75, -0.8, -0.58], "H259": [-0.75, -1.63, -0.07], "O204": [-1.39, 0.75, 1.85], "O194": [0.97, -0.63, 2.25], "O224": [-0.78, 0.81, -2.64], "O210": [-2.06, 2.24, -0.33]}, "end, those over 0.1 Å from the start": {"H260": [1.74, 0.24, 0.0], "O258": [-0.83, -0.77, -0.56], "H259": [-0.82, -1.6, -0.09], "O204": [-1.41, 0.74, 1.84], "O194": [0.92, -0.63, 2.23], "O224": [-0.76, 0.81, -2.64], "O210": [-2.06, 2.23, -0.35], "O189": [1.67, 1.73, -2.24], "O244": [-1.57, -1.65, -2.95], "O201": [3.75, 0.21, -1.43]}}, "other_routes_in_r²SCAN": ["Its top lies 0.55 eV over the given one's."], "run_times": ["r²SCAN relaxation in our DFT code (257 atoms): 65 s on 16 vCPUs (AMD EPYC).", "r²SCAN single point with a search for lower states in our DFT code, 2 runs (256 to 257 atoms): 113 to 159 s each on 16 vCPUs (AMD EPYC).", "sketches of the reaction's routes from a model of springs: 2 s on 2 vCPUs (AMD EPYC).", "searches for saddles and their ends with a learned potential, and not DFT (259 atoms): 203 s on one shared H100.", "r²SCAN single point in our DFT code, 4 runs (259 atoms): 136 to 394 s each on 16 vCPUs (AMD EPYC, Intel Xeon).", "r²SCAN relaxation of a reaction's end in our DFT code, 9 runs (256 to 259 atoms): 98 to 293 s each on 16 vCPUs (AMD EPYC, Intel Xeon).", "r²SCAN elastic band in our DFT code, 2 runs (259 atoms): 1,311 to 4,598 s each on 32 vCPUs (AMD EPYC, Intel Xeon).", "r²SCAN single point with a search for lower states in our DFT code, 3 runs (259 atoms): 13 to 30 s each on one H100.", "HSE06 relaxation in our DFT code (257 atoms): 22 s on one H200.", "HSE06 single point with a search for lower states in our DFT code, 2 runs (256 to 257 atoms): 31 to 37 s each on one H200.", "HSE06 relaxation of a reaction's end in our DFT code, 2 runs (259 atoms): 22 s each on one H100.", "HSE06 elastic band in our DFT code (259 atoms): 498 s on one H100.", "HSE06 single point with a search for lower states in our DFT code, 3 runs (259 atoms): 38 to 128 s each on one H100.", "HSE06 relaxation of a reaction's end in our DFT code (256 atoms): 21 s on one H200.", "HISS single point with a search for lower states in our DFT code, 3 runs (259 atoms): 50 to 174 s each on one H100.", "HISS single point with a search for lower states in our DFT code, 2 runs (256 to 257 atoms): 46 to 52 s each on one H200.", "RPBE single point with a search for lower states in our DFT code, 3 runs (259 atoms): 12 to 25 s each on one H100.", "RPBE single point with a search for lower states in our DFT code, 2 runs (256 to 257 atoms): 91 to 97 s each on 16 vCPUs (AMD EPYC).", "r²SCAN+rVV10 single point with a search for lower states in our DFT code, 3 runs (259 atoms): 14 to 26 s each on one H100.", "r²SCAN+rVV10 single point with a search for lower states in our DFT code, 2 runs (256 to 257 atoms): 157 to 172 s each on 16 vCPUs (AMD EPYC).", "LC-ωPBE single point with a search for lower states in our DFT code, 3 runs (259 atoms): 83 to 136 s each on one H100.", "LC-ωPBE single point with a search for lower states in our DFT code, 2 runs (256 to 257 atoms): 85 to 88 s each on one H200.", "r²SCAN displacements of hydrogen in our DFT code, 3 runs (259 atoms): 579 to 1,006 s each on 16 vCPUs (AMD EPYC 9755)."]}